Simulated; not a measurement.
{"formula": "Zn4As2Se", "space_group": "Cmcm", "property": "Bader charges", "method": {"name": "r²SCAN, with Bader's analysis of the density", "program": "our DFT code", "known_error": "In our tests on over 100 crystals, our DFT code's and VASP's mean charges of an element differed by 0.01 e in the median, and by about 0.3 e at most, in perchlorates, where our DFT code's match a calculation with all the electrons."}, "notes": ["Sites are numbered by element in the order of the structure's list, and are given only where an element's atoms differ by 0.05 e or more.", "A Bader charge is not an oxidation state: in a salt it's usually smaller, and in an alloy it also counts how the atoms share the space.", "Our own script averages the atoms' charges, and gives any maximum of the density on a bond between two like atoms of a non-metal or metalloid to those atoms."], "structure": {"cell": {"a": 6.636, "b": 11.193, "c": 7.981}, "sites": [["Zn", "8f", 0, 0.2187, 0.0043], ["Zn", "8g", 0.2437, 0.9915, 0.25], ["As", "4a", 0, 0, 0], ["As", "4c", 0, 0.336, 0.25], ["Se", "4c", 0, 0.6641, 0.25]], "relaxed_in": "r²SCAN", "starting_structure": "a calculated one from the Alexandria database"}, "values": {"mean_charges_e": {"Zn": 0.65, "As": -0.88, "Se": -0.83}, "charges_of_unlike_sites_e": {"As1": -1.0, "As2": -0.76}, "mean_basin_volumes_Å3": {"Zn": 15.9, "As": 27.4, "Se": 29.5}}, "ground_state": {"method": "r²SCAN", "program": "our DFT code", "energy_above_hull_meV_per_atom": 99, "magnetic_order": "none"}, "notes_on_the_results": {"notes": ["The remaining notes are on the crystal's structure and ground state.", "At its size, the gap in r²SCAN is typically 20 to 40% too narrow, by our tests, and can be under half the real one."]}, "run_times": {"this_property": ["Our DFT code, r²SCAN single point with Bader charges (14 atoms, 144 k-points): 42 s on 4 vCPUs (AMD EPYC)."]}}